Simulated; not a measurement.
{"formula": "Na2Ba6Mn2Ta2O17", "space_group": "P-3m1", "property": "orbital make-up of the electronic states", "method": {"name": "r²SCAN+U (U = 1.7 eV on Mn), with Löwdin's projections of the states", "program": "our DFT code", "known_error": "In our tests on eleven compounds of Cr to Ni, VASP's U, which acts on other orbitals than our DFT code's, gave the d states 1 to 9 points more of the valence edge, in one made the lowest empty state another band's, and moved the d states' centre up by up to 0.4 eV and the anion's p down by up to 0.6 in the five where those were compared, while another choice of orbitals often changes a share by 10 to 60% of itself."}, "notes": ["Our DFT code projects the states on free atoms' orbitals, made orthogonal by Löwdin's method, and our own script averages over energy, so counts and shares are approximate.", "A shell's centre is the mean energy of the middle 80% of its filled states, over all its element's atoms, and its marks are the means around their 10% and 90% points. Its count includes its share of the bonds, so a formally empty shell has one too.", "What a shell has below the lowest energy that is counted, as in the 2s bands of N, O and F, is left out, so its count can be short.", "Energies are from the valence-band top, and states are counted down to −12 eV, or −17 for Ba 5p. A shell may have gaps between its marks, so its centre is a mean and needn't be a level. Weight in a distant band can pull a mark far out, and the centre too.", "The U lowers the filled states of the shell that it acts on and raises the empty ones, so these figures depend on its size.", "The shares of the highest filled and the lowest empty state are means over any states that are degenerate with them. Those within 0.3 eV can differ, since a flatter band nearby can outweigh that state.", "The rest of the states lies in shells that aren't named, such as most elements' outer s, or in no orbital, as between the atoms. Most metals' empty p shells aren't projected on, so their neighbours' counts and shares take in part of that weight.", "The empty d shell of Ba is projected on for the shares, and not for the counts.", "The d shell of Ba is wide enough to take in part of the neighbours' states, so its weight in the filled states can be too high.", "These states are calculated without spin–orbit coupling, which would split Ba 5p and Ta 5d.", "The remaining notes are on the crystal's structure and ground state.", "In our tests on oxides, the gap in r²SCAN with a U missed measured ones by 0.5 eV on average, and was about as often too wide as too narrow.", "r²SCAN+U can choose the wrong magnetic order, or give one to a crystal that really has none."], "caution": "The crystal's structure or ground state is in some doubt; see the notes after the results.", "structure": {"cell": {"a": 5.85, "c": 14.77}, "sites": [["Na", "2c", 0, 0, 0.2478], ["Ba", "1a", 0, 0, 0], ["Ba", "1b", 0, 0, 0.5], ["Ba", "2d", "1/3", "2/3", 0.1568], ["Ba", "2d", "1/3", "2/3", 0.6862], ["Mn", "2d", "1/3", "2/3", 0.396], ["Ta", "2d", "1/3", "2/3", 0.9147], ["O", "2d", "1/3", "2/3", 0.5087], ["O", "3e", 0.5, 0, 0], ["O", "6i", 0.1778, 0.8222, 0.3531], ["O", "6i", 0.1772, 0.8228, 0.8427]], "relaxed_in": "r²SCAN+U (U = 1.7 eV on Mn)", "starting_structure": "a calculated one from the Open Quantum Materials Database"}, "values": {"filled_shells": {"Ba 5p": {"electrons_per_atom": 5.9, "centre_eV": -10.97, "lower_mark_eV": -11.5, "upper_mark_eV": -9.8}, "Mn 3d": {"electrons_per_atom": 4.8, "centre_eV": -4.35, "lower_mark_eV": -5.6, "upper_mark_eV": -0.9}, "Ta 5d": {"electrons_per_atom": 2.4, "centre_eV": -3.15, "lower_mark_eV": -4.7, "upper_mark_eV": -2.2}, "O 2p": {"electrons_per_atom": 5.1, "centre_eV": -2.27, "lower_mark_eV": -4.3, "upper_mark_eV": -0.5}}, "shares_within_0.3_eV_of_the_valence_band_top_percent": {"O 2p": 80, "Mn 3d": 16, "Ba 5d": 3, "the rest": 2}, "shares_within_0.3_eV_of_the_conduction_band_bottom_percent": {"Mn 3d": 50, "O 2p": 41, "Ba 5d": 2, "the rest": 7}, "shares_of_the_highest_filled_state_percent": {"O 2p": 90, "Mn 3d": 7, "the rest": 2}, "shares_of_the_lowest_empty_state_percent": {"Mn 3d": 53, "O 2p": 36, "Ba 5d": 3, "the rest": 8}, "other_spins_edge_below_the_valence_band_top_eV": 0.05, "other_spins_edge_above_the_conduction_band_bottom_eV": 0.74, "top_and_bottom_have_opposite_spins": false}, "ground_state": {"method": "r²SCAN+U", "program": "our DFT code", "energy_above_hull_meV_per_atom": 0, "magnetic_order": "ferromagnetic", "kind_of_order_is_decided_in_this_method": false}, "notes_on_the_results": {"notes": ["The highest energy at which Ba 5p holds most of the states is −10.22 eV, and the next band begins 4.45 eV above that.", "The remaining notes are on the crystal's structure and ground state.", "The magnetic order is undecided, since the lowest states are too close to rank with confidence.", "The gap depends on the order: in r²SCAN+U and on the same k-points, another state, with opposed spins and no net moment, has a gap that is 0.11 eV wider.", "The electrons with a U may settle in several states, and this is the lowest that a search found in this cell."]}, "run_times": {"this_property": ["Our DFT code, r²SCAN+U single point with density of states, 2 runs (29 atoms, 75 k-points, 484-point k-mesh for the density of states, spin-polarised): 2.2 to 2.3 min each on 16 vCPUs (Intel Xeon).", "Of these, the runs added for the analysis of the shells (methods run: r²SCAN+U) used 36 vCPU-minutes.", "Of these, the runs added for the analysis of the band edges (methods run: r²SCAN+U) used 36 vCPU-minutes.", "A calculation may also rest on runs that weren't added for it."]}}